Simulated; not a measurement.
{"formula": "ZrRh2Ir", "space_group": "P4/mmm", "property": "relaxed structure and formation energy", "method": {"name": "r²SCAN", "program": "dft", "known_error": "On alloys and other crystals with few anions or none in our tests, it missed measured formation enthalpies by 0.05 eV per atom and volumes by 1.5% on average. Its competing phases and elements may have used any of our builds. Put on one zero, their energies agreed within 0.13 meV per atom in nine of ten, but about one magnetic run in fifty ended in another state."}, "notes": ["A learned potential took the relaxation's first steps, and DFT finished it. No distortion of lower symmetry was looked for, except any that an order of spins or orbitals brings, so the crystal may be unstable against one.", "The values with spin–orbit coupling rest on a further run, with no atom moved. All the others leave it out.", "The hull is built from a list of measured and predicted phases of these elements, in the same method. Most of those were relaxed by a learned potential and then loosely by DFT, which in a few left the potential's cell as it was.", "In our tests the cohesive energies of 22 transition metals missed by 0.4 eV per atom on average, and a compound carries its elements' errors in proportion.", "The states at the Fermi level are averaged over about 0.1 eV.", "The formation energy is relative to ω-Zr (lower in r²SCAN than its usual form), fcc Rh and fcc Ir.", "Our list of phases has no other structure of this formula, so none was compared."], "values": {"formation_energy_eV_per_atom": -0.761, "energy_above_hull_meV_per_atom": 2, "cohesive_energy_eV_per_atom": 6.69, "band_gap_eV": 0.0, "states_at_fermi_level_per_eV_per_atom": 0.73, "unenhanced_sommerfeld_coefficient_mJ_per_K2_per_mol_of_atoms": 1.73, "density_g_per_cm3": 13.3, "volume_Å3_per_atom": 15.27, "magnetic_order": "none", "formation_energy_with_spin_orbit_eV_per_atom": -0.758, "band_gap_with_spin_orbit_eV": 0.0, "states_at_fermi_level_with_spin_orbit_per_eV_per_atom": 0.74, "dimensions_of_bonding": 3, "is_polar": false, "nearest_neighbours_Å": {"Rh–Rh": 2.78, "Zr–Ir": 2.78}, "neighbours": {"Zr": "4 Ir at 2.78 Å and 8 Rh at 2.79 Å [cuboctahedron]", "Rh": "4 Rh at 2.78 Å, 4 Zr at 2.79 Å and 4 Ir at 2.79 Å [cuboctahedron]", "Ir": "4 Zr at 2.78 Å and 8 Rh at 2.79 Å [cuboctahedron]"}, "shortest_distances_of_other_pairs_Å": {"Zr–Zr": 3.94, "Ir–Ir": 3.94}, "lowest_mixture_of_other_formulas": [{"formula": "Zr2Rh5Ir", "space_group": "Pbam", "share_of_atoms": 0.667, "formation_energy_eV_per_atom": -0.752, "structure_is_by_analogy": true}, {"formula": "ZrRhIr2", "space_group": "P4/mmm", "share_of_atoms": 0.333, "formation_energy_eV_per_atom": -0.785, "structure_is_by_analogy": true}], "energy_above_that_mixture_meV_per_atom": 2}, "structure": {"cell": {"a": 3.937, "c": 3.94}, "sites": [["Zr", "1a", 0, 0, 0], ["Rh", "2e", 0, 0.5, 0.5], ["Ir", "1c", 0.5, 0.5, 0]], "relaxed_in": "r²SCAN", "before_relaxation": {"source": "a calculated one from the Alexandria database", "space_group": "P4/mmm", "cell": {"a": 3.976, "c": 3.969}, "sites": [["Zr", "1a", 0, 0, 0], ["Rh", "2e", 0, 0.5, 0.5], ["Ir", "1c", 0.5, 0.5, 0]]}}, "notes_on_the_results": {"notes": ["The relaxed crystal is itself among the listed phases, one built by analogy with a form of HfRh₂Ir.", "No lower state came from starting with parallel or opposed spins."]}, "run_times": {"relaxation_and_ground_state": ["The learned potential PET-MAD, first guess at the structure, which DFT may not use (4 atoms): 11 s on 4 vCPUs (AMD EPYC).", "r²SCAN single point, 16 runs: from 5 s (4 atoms, 500 k-points, light settings) to 15 s (8 atoms, 250 k-points, spin-polarised, light settings) on 4 vCPUs (AMD EPYC), summing to 2.2 min.", "r²SCAN relaxation (4 atoms, 588 k-points, 4 steps): 9 s on 4 vCPUs (AMD EPYC).", "r²SCAN relaxation (4 atoms, 3,528 k-points, 4 steps): 11 s on 16 vCPUs (AMD EPYC).", "r²SCAN single point with band energies (4 atoms, 686 k-points, bands at 307 k-points): 7 s on 4 vCPUs (AMD EPYC).", "r²SCAN single point with density of states (4 atoms, 2,662 k-points): 21 s on 4 vCPUs (AMD EPYC).", "r²SCAN+SOC single point with density of states (4 atoms, 2,662 k-points): 21 s on 16 vCPUs (AMD EPYC).", "Together these used 20 vCPU-minutes."]}}